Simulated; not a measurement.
{"formula": "Sm2NiMnO6", "space_group": "P2_1/c", "property": "Raman spectrum", "method": {"name": "harmonic modes at Γ, from force constants by displacements in r²SCAN+U, and Raman tensors by perturbation theory in PBEsol, with Placzek's formula for a powder's areas at 532 nm and 300 K, off resonance", "program": "Our DFT code, with our own scripts for the modes, their symmetries and their areas", "known_error": "In our tests on 11 magnets with a gap, ten of them with a U, half of 62 measured Raman lines were met within 1.2%, and nine in ten within 3.8%."}, "notes": ["Strongest means of largest area. Widths aren't calculated, and a narrow line may stand taller.", "At third order our DFT code takes a magnet only in a GGA without a U, whose gap is usually far too narrow, and the response may then be several times too large. So the lines' areas, the permittivity and any longitudinal frequency are unsettled, and nothing that rests on them counts as a value.", "Only a few kinds of bond are examined in naming a mode's motion, so it may also stretch others.", "Scattering by magnons is left out.", "Our tests of these vibrations against measurement had no crystal with a partly filled 4f shell in the core.", "The remaining notes are on the crystal's structure and ground state.", "Sm is calculated as trivalent, with its 4f electrons held in the core, so their moment and levels are left out. Its PAW file is pslibrary's, regenerated with an added f projector that was set by agreement with VASP.", "Sm's empty 4f level may really lie below the conduction band, and narrow the gap.", "In our tests on oxides, the gap in r²SCAN with a U missed measured ones by 0.5 eV on average, and was about as often too wide as too narrow.", "r²SCAN+U can choose the wrong magnetic order, or give one to a crystal that really has none."], "caution": "Some of these results are doubtful; see the notes after them.", "structure": {"cell": {"a": 5.33, "b": 5.533, "c": 9.277, "beta": 124.92}, "sites": [["Sm", "4e", 0.2351, 0.0594, 0.7494], ["Ni", "2a", 0, 0, 0], ["Mn", "2d", 0.5, 0, 0.5], ["O", "4e", 0.1666, 0.1953, 0.4547], ["O", "4e", 0.259, 0.7141, 0.4519], ["O", "4e", 0.3474, 0.0236, 0.2584]], "relaxed_in": "r²SCAN+U (U = 2.4 eV on Ni and 1.7 eV on Mn)", "starting_structure": "a calculated one from the Materials Project"}, "values": {"lines_allowed_by_symmetry": 24, "strongest_line_cm-1": null, "strongest_line_percent_of_area": null, "strongest_line_efficiency_1e-9_per_cm_per_sr": null, "total_efficiency_1e-9_per_cm_per_sr": null, "lines": [{"frequency_cm-1": 105, "symmetry": "Ag", "area_percent_of_strongest": null, "kinetic_energy_and_motion": "Sm 94%"}, {"frequency_cm-1": 107, "symmetry": "Bg", "area_percent_of_strongest": null, "kinetic_energy_and_motion": "Sm 97%"}, {"frequency_cm-1": 143, "symmetry": "Ag", "area_percent_of_strongest": null, "kinetic_energy_and_motion": "Sm 97%"}, {"frequency_cm-1": 145, "symmetry": "Ag", "area_percent_of_strongest": null, "kinetic_energy_and_motion": "Sm 93%"}, {"frequency_cm-1": 161, "symmetry": "Bg", "area_percent_of_strongest": null, "kinetic_energy_and_motion": "Sm 97%"}, {"frequency_cm-1": 168, "symmetry": "Bg", "area_percent_of_strongest": null, "kinetic_energy_and_motion": "Sm 90%"}, {"frequency_cm-1": 236, "symmetry": "Bg", "area_percent_of_strongest": null, "kinetic_energy_and_motion": "O 97%"}, {"frequency_cm-1": 251, "symmetry": "Ag", "area_percent_of_strongest": null, "kinetic_energy_and_motion": "O 90%"}, {"frequency_cm-1": 276, "symmetry": "Bg", "area_percent_of_strongest": null, "kinetic_energy_and_motion": "O 99%"}, {"frequency_cm-1": 295, "symmetry": "Ag", "area_percent_of_strongest": null, "kinetic_energy_and_motion": "O 98%"}, {"frequency_cm-1": 339, "symmetry": "Ag", "area_percent_of_strongest": null, "kinetic_energy_and_motion": "O 98%"}, {"frequency_cm-1": 340, "symmetry": "Bg", "area_percent_of_strongest": null, "kinetic_energy_and_motion": "O 94%"}, {"frequency_cm-1": 387, "symmetry": "Ag", "area_percent_of_strongest": null, "kinetic_energy_and_motion": "O 98%"}, {"frequency_cm-1": 410, "symmetry": "Bg", "area_percent_of_strongest": null, "kinetic_energy_and_motion": "O 97%"}, {"frequency_cm-1": 463, "symmetry": "Ag", "area_percent_of_strongest": null, "kinetic_energy_and_motion": "O 100%"}, {"frequency_cm-1": 475, "symmetry": "Ag", "area_percent_of_strongest": null, "kinetic_energy_and_motion": "O 100%"}, {"frequency_cm-1": 475, "symmetry": "Bg", "area_percent_of_strongest": null, "kinetic_energy_and_motion": "O 99%"}, {"frequency_cm-1": 498, "symmetry": "Bg", "area_percent_of_strongest": null, "kinetic_energy_and_motion": "O 100%; stretches Ni–O and Mn–O"}, {"frequency_cm-1": 509, "symmetry": "Ag", "area_percent_of_strongest": null, "kinetic_energy_and_motion": "O 100%; stretches Mn–O and Ni–O"}, {"frequency_cm-1": 516, "symmetry": "Ag", "area_percent_of_strongest": null, "kinetic_energy_and_motion": "O 100%; stretches Mn–O and Ni–O"}, {"frequency_cm-1": 530, "symmetry": "Bg", "area_percent_of_strongest": null, "kinetic_energy_and_motion": "O 100%"}, {"frequency_cm-1": 608, "symmetry": "Bg", "area_percent_of_strongest": null, "kinetic_energy_and_motion": "O 99%; stretches Ni–O and Mn–O"}, {"frequency_cm-1": 633, "symmetry": "Bg", "area_percent_of_strongest": null, "kinetic_energy_and_motion": "O 99%; stretches Mn–O and Ni–O"}, {"frequency_cm-1": 647, "symmetry": "Ag", "area_percent_of_strongest": null, "kinetic_energy_and_motion": "O 100%; stretches Mn–O and Ni–O"}], "optical_modes_by_where_symmetry_allows_them": {"Raman": "12Ag + 12Bg", "infrared": "17Au + 16Bu"}, "mean_electronic_permittivity_in_PBEsol": null}, "ground_state": {"method": "r²SCAN+U", "program": "our DFT code", "energy_above_hull_meV_per_atom": 0, "magnetic_order_without_4f_moments": "ferromagnetic"}, "notes_on_the_results": {"notes": ["By the unsettled areas, the line of largest area, at 647 cm⁻¹ and of symmetry Ag, has an efficiency of 23919 × 10⁻⁹ per cm and steradian, and 66% of the area of all the lines. Together, they have 36177 × 10⁻⁹ per cm and steradian.", "In the vibration at 647 cm⁻¹, with the largest move of an atom taken as 0.1 Å, the first-order changes of length include +0.08 to +0.10 Å for Mn–O (1.90 to 1.92 Å long, and changing most at 1.90), −0.09 to −0.07 Å for Ni–O (2.03 to 2.06 Å long, and changing most at 2.03) and −0.03 to +0.01 Å for Sm–O (2.31 to 2.67 Å long, and changing most at 2.36).", "For the three strongest lines by the unsettled areas, the sites with at least 15% of the kinetic energy are: O3 (42%), O1 (30%) and O2 (29%) in the Ag line at 647 cm⁻¹; O2 (48%) and O1 (48%) in the Bg line at 498 cm⁻¹; O3 (52%) and O1 (44%) in the Ag line at 516 cm⁻¹. An element's sites are numbered in the structure's order.", "With a least direct gap of only 0.85 eV in PBEsol, the Raman strengths are rough, and in our test a gap of 1.2 eV gave ZnO the wrong strongest line. They grow fast as a gap narrows, so any error in the gap shows in them, and a laser of 2.33 eV that is near the real gap, or above it, gives other strengths, by resonance.", "A separate calculation of its harmonic spectrum, by frozen waves, found no imaginary mode at its own wavevectors."]}, "run_times": {"this_property": ["Our DFT code, r²SCAN+U finite-difference Γ-point phonons with their ground state (20 atoms, 72 k-points, spin-polarised): 15 min on 16 vCPUs (AMD EPYC).", "Our DFT code, PBEsol single point (20 atoms, 36 k-points, spin-polarised): 35 s on 4 vCPUs (Intel Xeon).", "Our DFT code, PBEsol single point (20 atoms, 200 k-points, spin-polarised): 25 s on 16 vCPUs (Intel Xeon).", "Our DFT code, PBEsol DFPT Raman tensors and χ⁽²⁾ with their ground state (20 atoms, 60 k-points, 480-point k-mesh for the field's response in a reduced basis, spin-polarised): 59 min on 32 vCPUs (Intel Xeon).", "Our DFT code, PBEsol single point with band energies, 4 runs (20 atoms, 200 k-points, spin-polarised): from 27 s (bands at 15 k-points) to 99 s (bands at 30 k-points) on 16 vCPUs (Intel Xeon), summing to 3.8 min.", "Together these used 37 vCPU-hours."]}}